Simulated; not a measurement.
{"formula": "Al2Sn(BO3)2F2", "space_group": "I4_1/amd", "property": "point defect", "of": {"defect": "Cl on O's site", "site": ["O", "32i", 0.0957, 0.1276, 0.72]}, "method": {"name": "r²SCAN supercell at one k-point, searched from several starting structures in PBEsol, corrected for its size, and set against HSE06's band edges", "program": "VASP 6.6.1, with our DFT code for the band edges and the permittivity, and pydefect 0.10.1 for the correction"}, "notes": ["The remaining notes are on the crystal's structure and ground state.", "The gap in r²SCAN is typically 20 to 30% too narrow, by our tests."], "caution": "Some of these results are doubtful; see the notes after them.", "values": {"host_band_gap_eV": 5.33, "stable_charges": [1, 0, -1], "transition_levels": [{"charges": "+1/0", "above_valence_band_eV": 3.65, "below_conduction_band_eV": 1.68}, {"charges": "0/-1", "above_valence_band_eV": 3.69, "below_conduction_band_eV": 1.64}], "formation_energy_with_fermi_level_at_valence_band_top_eV": {"+1": -0.26, "0": 3.4, "-1": 7.09, "-2": 12.47, "-3": 18.25}, "formation_energy_with_fermi_level_in_mid_gap_eV": 2.41, "growth_for_these_energies": {"favours_the_defect": "most", "chemical_potentials_from_elements_at_0_K_eV": {"Cl": -1.71, "O": -2.98}, "in_equilibrium_with": ["elemental Sn", "solid AlF₃ from the Materials Project", "solid Al₆(BO₃)₅F₃ from the Materials Project", "solid SnCl₂ from the Materials Project", "solid Sn₂B₅O₉Cl (structure by analogy)"]}, "unpaired_electrons": {"+1": 0, "0": 1, "-1": 0}, "capture_of_a_carrier": {"charge_before": 0, "captures": "hole", "zero_phonon_line_eV": 3.65, "relaxation_energy_eV": 1.67, "mean_phonon_energy_meV": 54, "huang_rhys_factor": null, "classical_barrier_to_nonradiative_capture_eV": 0.58, "emission_peak_if_radiative_eV": 1.98, "emission_width_at_300_K_eV": 0.8}}, "structure": {"origin_choice": 2, "cell": {"a": 11.868, "c": 10.301}, "sites": [["Al", "16f", 0.1229, 0, 0], ["Sn", "8e", 0, 0.25, 0.1565], ["B", "16h", 0, 0.0851, 0.7761], ["O", "16h", 0, 0.0138, 0.8801], ["O", "32i", 0.0957, 0.1276, 0.72], ["F", "16g", 0.2294, 0.4794, 0.875]], "relaxed_in": "r²SCAN", "starting_structure": "a measured one from the Crystallography Open Database"}, "ground_state": {"method": "r²SCAN", "program": "our DFT code", "energy_above_hull_meV_per_atom": 0, "magnetic_order": "none"}, "notes_on_the_results": {"notes": ["Charges from +1 to −3 were calculated, in a supercell of 52 atoms whose images lie 9.8 Å apart. There, at one mean-value k-point, away from Γ, VASP relaxed 23 defect structures with PBEsol, and then, with r²SCAN, the best at each charge that the defect held. A relaxation stops, often at its first step in the second functional, once it is predicted to gain under 4 meV more in the first or 8 meV in the second, and that gain is counted. One that runs out of steps may have up to 50 meV left. The size correction (after Kumagai and Oba) uses a static permittivity of 4.4 to 6.1 by axis. Of two sites it is on the one that is lowest at a charge of +1, by 0.99 eV in PBEsol. Its other charges were started only there, and on another site its levels may differ.", "Aligned by the mean electrostatic potential, HSE06's valence-band top lies 0.44 eV below r²SCAN's, and its conduction-band bottom 0.20 eV above r²SCAN's, whose gap is 4.68 eV with the supercell's settings. These values leave out spin–orbit coupling, which narrows the ground state's gap by 0.02 eV. Unless it is said below, a deep level stays put while those edges move, so its depth changes by that edge's shift.", "At a charge of +1, it has 1 B at 1.79 Å, where O had 1 B at 1.37 Å and 1 Al at 1.86 Å (of which 1 Al is now 3.39 Å away), and lies 2.0 Å off the site. At a charge of 0, with one unpaired electron and 54% of the atoms' spin on one Sn, it has 1 B at 1.82 Å, where O had 1 B at 1.37 Å and 1 Al at 1.86 Å (of which 1 Al is now 3.65 Å away), and lies 2.4 Å off the site. At a charge of −1, it has 1 B at 2.12 Å, where O had 1 B at 1.37 Å and 1 Al at 1.86 Å (of which 1 Al is now 3.77 Å away), and lies 2.6 Å off the site.", "At a charge of −3 it or the atoms near it can rearrange, but the best such structure that was found misses being stable by 0.50 eV where it comes nearest: it has 1 B at 1.83 Å, where O had 1 B at 1.37 Å and 1 Al at 1.86 Å (of which 1 Al is now 3.54 Å away), and lies 2.2 Å off the site, and 2 Sn atoms have moved 1.1 to 1.3 Å off their sites.", "At a charge of 0 the defect can capture a hole from the valence-band top, which frees 3.65 eV. The atoms then move, by 8.1 amu^½ Å in mass-weighted distance, and give 1.67 eV to phonons, so the emission peaks at 1.98 eV. Of that relaxation, 0.54 eV is the correction for the cell's size, mostly for the ions' polarisation beyond it. The motion and its forces are only those within the cell. By the forces that set off that motion, the phonons' mean energy is 54 meV, and so the Huang–Rhys factor is 31. That makes the band 0.70 eV wide at half its height in the cold, and 0.80 eV at 300 K. The two states' parabolas cross 0.58 eV up, which is the classical barrier to capture without light. Any error in HSE06's gap passes into these energies. Stiff modes rule the phonons' mean energy, and far softer ones the atoms' motion, so that Huang–Rhys factor can't be trusted. The hole is taken from its band's edge, though by this method it first traps itself in this crystal, by 0.97 eV, which would lower the zero-phonon line by as much. In our tests in GaN, this method's emission peaks were 0.15 to 0.9 eV too low.", "Cl₂, F₂ and O₂ are taken as no richer than at 1000 K and 1 bar, and all else is at 0 K. With the Fermi level less than 0.26 eV above the valence-band top its energy is below zero, so it would form until it had pushed the Fermi level back. The supercell's shape and volume were held, and the strain around this Cl reaches its images, so the formation energies may be too high or too low.", "The size correction reaches 2.8 eV, so the energy at a charge of −3 is less sure. The charge 0 is stable by only 0.02 eV, which is within this method's error, so it may not be stable at all. At a charge of +1, 0 and −1 it has moved so far that it is really an interstitial beside a vacancy. Only the nearest neighbours are listed, so longer bonds may be left out. HSE06 often makes so wide a gap too narrow, by a few tenths of an eV or, in the widest, by over 2 eV, so levels may lie further from one edge or both than is given, and one just inside the true gap may be missed. The edges' error also passes into the formation energies of charged states, and of those with a shallow or localised carrier."], "on_the_method": {"known_error": "Twenty donors' levels were 0.15 eV from measured ones on average, but the seven deeper than 0.1 eV were 0.4 off and the worst 1.4; formation energies were 0.5 eV off for Schottky and Frenkel pairs, nearly all in halides, and a like calculation of neutral oxygen vacancies was 0.8 eV off."}}, "run_times": {"this_property": ["Our DFT code, r²SCAN single point (52 atoms, 3×3×3 k-mesh): 24 s on 4 vCPUs (AMD EPYC).", "Our DFT code, HSE06 single point (52 atoms, 2×2×2 k-mesh): 1.7 min on 16 vCPUs (AMD EPYC).", "Our DFT code, r²SCAN single point with band energies (52 atoms, 3×3×3 k-mesh, bands at 4 k-points): 11 s on 16 vCPUs (AMD EPYC).", "Our DFT code, r²SCAN DFPT Γ-point phonons, permittivity and Born charges with their ground state (52 atoms, 3×3×3 k-mesh, further k-points of its own for the field's response): 2.6 min on 16 vCPUs (AMD EPYC).", "pydefect, finite-size charge corrections, 26 runs: 2 to 3 s each on 4 vCPUs (AMD EPYC), summing to 61 s.", "Its runs, timed or not, include those on the perfect crystal, and any on an element, but not those behind its hull of competing phases."]}}